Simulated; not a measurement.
{"formula": "Y2Au3Ga", "space_group": "Pmm2", "property": "optical response and colour of a metal", "method": {"name": "r²SCAN", "program": "dft", "known_error": "In our tests on 21 metals, its reflectance near 633 nm missed the measured one by 4 percentage points in the median, but by 19 to 28 in copper, TiN and AuAl₂, and in an earlier test by 38 in VN."}, "notes": ["The spectrum is that of independent particles, without local fields or spin–orbit coupling. The free electrons' damping isn't calculated, but taken as 0.1 eV. The transitions between bands are smeared by 0.1 eV, and their lifetimes, which would smooth peaks and dips, are left out.", "A reflectance is a flat surface's at normal incidence, and the colour is that of its mirror reflection in daylight. They and ε are means over polarisations. The film is free-standing and has that mean ε, and the sunlight is AM1.5G. The sphere is far smaller than the wavelength, and a value for a range is a mean over photon energy.", "r²SCAN puts the filled d bands of Au too high, so any transitions from them begin too low, in a true metal by some tenths of an eV.", "The lowest plasmon is taken as the first energy at which ε₁ rises through zero with an ε₂ under 2, or under 5 if that zero is sharp. The strongest peak of energy loss can lie far higher. Over 8 eV ε₁ often grazes zero, so the plasmon can be many eV wide, and another zero could have counted. Its energy hasn't been tested against measurement."], "values": {"unscreened_plasma_energy_of_free_electrons_eV": 4.3, "least_unscreened_plasma_energy_over_polarisations_eV": 3.8, "polarisation_of_plasmon_and_onset": "along a", "lowest_plasmon_eV": 12.22, "interband_onset_eV": null, "reflectance_percent": {"450 nm": 42, "550 nm": 51, "633 nm": 57, "650 nm": 58}, "permittivity_at_633_nm": {"ε1": -6.5, "ε2": 11}, "interband_ε2": {"0.5 eV": 78, "0.75 eV": 54, "1 eV": 41, "1.25 eV": 25, "1.5 eV": 16, "2 eV": 11, "3 eV": 7.5, "5 eV": 7.0}, "plasmonic_quality_−ε1/ε2_at_633_nm": 0.57, "colour_CIELAB": {"L*": 77, "a*": 1, "b*": 10, "C*": 10}, "sunlight_absorbed_by_an_opaque_piece_percent": 38, "daylight_through_a_10_nm_film_percent": 40, "width_of_hyperbolic_range_eV": 0.0, "absorption_of_a_small_sphere_in_water_um2_per_um3": {"400 to 700 nm": 26, "700 to 1350 nm": 6.0}, "mean_interband_ε2_from_800_to_2500_nm": 40}, "structure": {"cell": {"a": 3.491, "b": 4.535, "c": 8.037}, "sites": [["Y", "1a", 0, 0, 0], ["Y", "1b", 0, 0.5, 0.4828], ["Au", "1c", 0.5, 0, 0.3314], ["Au", "1c", 0.5, 0, 0.6729], ["Au", "1d", 0.5, 0.5, 0.1381], ["Ga", "1d", 0.5, 0.5, 0.8177]], "relaxed_in": "r²SCAN", "starting_structure": "a calculated one from the Alexandria database"}, "ground_state": {"method": "r²SCAN", "program": "dft", "energy_above_hull_meV_per_atom": 43, "magnetic_order": "none"}, "notes_on_the_results": {"notes": ["The free electrons' plasma energy is 4.30 eV (4.9 along a, 4.1 along b and 3.8 along c). The plasmon is given for light polarised along a, where the crystal conducts best. That polarisation's ε₁ first rises through zero at 2.01 eV, but with an ε₂ of 7.7 that is too damped to count as a plasmon. The lowest zero that is sharp, or has little loss, is the plasmon at 12.22 eV.", "For light polarised along a, the ε₂ of the transitions between bands is already over 1 at 0.3 eV, the lowest energy that is looked at, so no onset is given. A clear window, in which it stays under 1 just above the plasmon, is looked for only where the plasmon lies under 5 eV.", "At 633 nm, by axis, ε is −1.2 + 7.6i along a, −10 + 14i along b and −8.2 + 12i along c. Depending on the polarisation, it reflects 41% along a, 66% along b and 63% along c, a contrast of 24 points by the unrounded values.", "The absorption of a small sphere of it in water has no strong, clear peak between 0.5 and 5 eV, but rises to 66 μm² per μm³ by 5 eV. The sphere's plasmon needs ε₁ near −3.5 and a small ε₂.", "From 2.76 eV to 4.91 eV, ε₁ is negative for one polarisation and positive for another, and that is the widest of several such stretches. But to count as hyperbolic it has to be larger in size than ε₂ in both, and no such range is 0.05 eV wide. Within that stretch it comes nearest at 3.08 eV, where ε is −1.8 + 9.6i along a, 0.92 + 6.1i along b and 2.7 + 6.4i along c."]}, "run_times": {"this_property": ["r²SCAN single point with independent-particle optics (6 atoms, 448 k-points, 224-point k-mesh for the optics, 96 bands, k·p interpolation between the k-points): 63 s on 4 vCPUs (AMD EPYC)."]}}